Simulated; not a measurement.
{"formula": "FeAu2ScO6", "space_group": "C2/c", "property": "magnetocrystalline anisotropy and orbital moments", "method": {"name": "r²SCAN with spin–orbit coupling, in the projected form, by second variation", "program": "dft", "known_error": "On insulators with first-row d³ or high-spin d⁵ ions in our tests, it missed the measured anisotropy by up to 0.35 meV per magnetic atom. On eight of those in the DFT code, second variation missed by up to 0.13 meV, which was half of that crystal's measured value, and gave the wrong sign for one with a tiny anisotropy. r²SCAN has no unique form for spins that can tilt. On 60 random magnets with small cells, in the DFT code but with older PAW data and coarser k-meshes, the spin–orbit part in its multicollinear form, which we trust less, differed from the projected form's by a median of 21%, and had the other sign for 6. In the projected form, second variation came within 10% of self-consistent runs for 56 of the 58 of those that had both."}, "notes": ["These values belong to the calculated collinear order, which may well not be the real one, and another order would have others.", "With so heavy an element, second variation can be a third off a self-consistent result.", "The anisotropy is for 0 K, and includes the dipolar energy. We haven't tested the orbital moments against measurements.", "An element's sites are numbered as they come in the structure.", "The remaining notes are on the crystal's structure and ground state.", "In our tests on oxides, the gap in r²SCAN with a U missed measured ones by 0.5 eV on average, and was about as often too wide as too narrow.", "r²SCAN+U can choose the wrong magnetic order, or give one to a crystal that really has none."], "caution": "Some of these results are doubtful; see the notes after them.", "values": {"anisotropy_constant_MJ_per_m3": 0.11, "anisotropy_energy_meV_per_magnetic_atom": 0.084, "easy_axis": "[3 0 −4]", "hard_axis": "[0.40 0 1]", "direction_is_clear_of_the_known_error": false, "orbital_moments_μB": {"spins along [3 0 −4]": {"Fe": 0.028, "O1": 0.005, "O3": 0.001}, "spins along b": {"Fe": 0.027, "O1": 0.004, "O3": 0.002}}}, "structure": {"cell": {"a": 11.655, "b": 7.42, "c": 5.869, "beta": 104.79}, "sites": [["Fe", "4e", 0, 0.1897, 0.25], ["Au", "8f", 0.243, 0.1354, 0.7395], ["Sc", "4e", 0, 0.6251, 0.25], ["O", "8f", 0.0743, 0.1859, 0.585], ["O", "8f", 0.0869, 0.413, 0.1261], ["O", "8f", 0.1776, 0.1169, 0.2182]], "relaxed_in": "r²SCAN+U (U = 2.5 eV on Fe)", "starting_structure": "a calculated one from the Alexandria database"}, "ground_state": {"method": "r²SCAN+U", "program": "dft", "energy_above_hull_meV_per_atom": 133, "magnetic_order": "antiferromagnetic"}, "notes_on_the_results": {"notes": ["In the calculated order, spins are opposed in all of the Fe–Fe pairs at 4.07 Å and in all at 5.46 Å. The real crystal's pattern can be another.", "Spin–orbit coupling is added to the collinear state by second variation. In r²SCAN the spin moments within atomic spheres are Fe ±3.79, O1 ±0.12, O2 ±0.10, O3 ±0.07 μB. This calculation leaves out the U, so its moments and gap differ from the ground state's. Without spin–orbit coupling, and on a rough k-mesh, the gap is about 0.8 eV.", "The easiest direction comes out as [3 0 −4]. Spins along b cost 0.084 meV per magnetic atom more, and along [0.40 0 1], the hardest, 0.552. The barrier between the first two is K = 0.110 MJ/m³. In our tests on insulators semilocal functionals have missed by as much as this K, so which direction is easiest is in some doubt.", "In meV per magnetic atom, the energy along b less that along [3 0 −4] is made of +0.053 from spin–orbit coupling in second variation and +0.032 from the dipolar fields between the atoms (without a sample's shape). Half the change in each element's spin–orbit energy is Fe +0.100, Au −0.020, Sc −0.001, O +0.002. That splits what two elements cause together equally between them, and would add up to the first part if second order were exact. Here the shares add up to +0.080, which is far from it, so they are at best a rough guide to which element causes the anisotropy.", "Orbital moments are means over a site's atoms, projected on orthogonalised (Löwdin) atomic orbitals, in second variation, and positive where parallel to the atom's spin.", "The dipolar part is summed over the spin density of the run without spin–orbit coupling. It leaves out each atom's field on itself, taking an atom to be all the points that lie nearest to it. With touching spheres as the atoms, it would be +0.019 meV per magnetic atom, in place of +0.032.", "In its projected form, r²SCAN sees the spin density only along the direction that is being tested, so a tilt of the spins away from that direction has no exchange field.", "The finest k-mesh has 512 points, with a smearing of 0.05 eV. The directions are compared by their free energies at that smearing. The PAW data and the cutoff, of 594 eV, are the defaults of the DFT code."]}, "run_times": {"this_property": ["r²SCAN single point (20 atoms, 64 k-points, spin-polarised): 2.4 min on 4 vCPUs (Intel Xeon).", "NumPy and SciPy, dipolar sum over the spin density: 37 s on 4 vCPUs (Intel Xeon).", "r²SCAN single point with force-theorem magnetic anisotropy, continued from the converged state, 2 runs (20 atoms, 64 k-points, spin-polarised): 7.8 min and 27 min (512-point k-mesh for the non-self-consistent bands) on 4 vCPUs (Intel Xeon).", "Together these used 2.5 vCPU-hours."]}}